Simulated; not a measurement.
{"property": "core-level binding energies and their shifts (XPS)", "surface": "bare Mo(110)", "species": "CF2 (difluorocarbene), adsorbed whole. Its C is bonded to 3 Mo of the surface; 2 of its F are each bonded to 1 Mo of the surface.", "structure_from": "r²SCAN+rVV10 in our DFT code relaxed it, after a search with a learned potential. It's the lowest structure found in which the adsorbate stays whole, but the search also met a lower product of a reaction. In that functional it lies at -2.70 eV from the clean slab and the free adsorbate.", "series": ["Core levels after adsorption of CFx on bare Mo(110), changing the number of F", "Core levels after adsorption of CF2 on the close-packed faces of bare metals, changing the metal", "Core levels after adsorption of CF2 on the metals, nitrides and oxides that meet in selective deposition, changing the surface"], "slab": "The slab was cut from the bulk crystal, with 4 atomic layers. The lowest 2 are held at the bulk's places. Here its cell has 64 Mo, C and 2 F in all, on 1.12 nm², which makes 0.89 of the added species per nm².", "definition": "A binding energy is the energy that takes one electron out of that atom's core shell, with the other electrons relaxed and the nuclei held, as in the main line of an X-ray photoelectron spectrum (XPS). It counts from the Fermi level. For a shift from a gas, the clean face's work function is added. A shift is this line less the other, so that a positive one is a higher binding energy. Its initial-state part is the change in the depth of the shell's Kohn–Sham level without a hole, and its final-state part is the rest, which is negative where the hole is better screened. Satellites, multiplets and vibrations are left out.", "method": "Plane-wave PAW DFT in VASP 6.6.1, in r²SCAN, RPBE and PBEsol, all on that one structure, with a cutoff of 450 eV, real-space projectors, Gaussian smearing of 0.15 eV, a Γ-centred 3×3 mesh, and the Coulomb kernel cut off across the vacuum. The PAW files are Mo_sv, C and F. Each energy is the difference of two self-consistent total energies, with and without the hole (ΔSCF). The hole is spherical and has no spin, and the rest of the core is frozen. The runs have no spin. The electron goes to the Fermi level. Our own classical correction, for a charge and its mirror image with the calculated dipole, takes out the repulsion of the hole's periodic images. Charges are Bader's, from critic2, and count the hole's own. They're only a rough guide to a shift, since a hole makes its atom's basin swell, and the border between two atoms of one element moves easily. So a species' gain of Bader electrons overstates what the hole draws from the slab, most of all where its atom is bonded to the surface. A bond here is a distance within about 0.4 Å of the sum of two covalent radii.", "scale": "The calculation gives only differences, so each functional is made to match one measured line of each element, which no shift depends on: F 1s at 694.31 eV in HF gas (as given by Beach, 1985); C 1s at 290.84 eV in CH4 gas (as given by Wang and Chong, 2025); Mo 3d5/2 at 227.9 eV from the Fermi level in molybdenum (as given by the X-Ray Data Booklet).", "known_errors": "Our lab check was on faces of metals, clean and with atoms or small molecules. r²SCAN missed 19 measured shifts of the substrate's own top atoms by 0.07 eV on average, or 20% of their mean size (RPBE by 0.06 eV and PBEsol by 0.06 eV), and by 0.1 at most, and had the right sign in 15 of the 15 of 0.2 eV or more. It missed 34 binding energies by 0.20 eV on average, or 0.05% (RPBE by 0.26 eV and PBEsol by 0.27 eV), and by 0.7 at most. In a change of those from one species or surface to another it missed by 0.29 eV, or 23% of the changes' mean size. That met our own marks. It had no case like this one, with such a species on this sort of substrate, so these values' errors may be larger. On the molecules by which we chose the PAW files, r²SCAN's shifts differed on average from those of all-electron PySCF, whose whole core relaxes, by 0.03 eV for F (3%; 8 molecules; 0.01 eV in the final-state part alone), 0.05 eV for C (1%; 10 molecules; 0.03 eV in the final-state part alone) and 0.17 eV for Mo (3%; 4 molecules; 0.04 eV in the final-state part alone). In tests on Al, Cu or Ru, a line moved by 0.02 eV on average and 0.07 at most with the holes twice as far apart, at the same coverage (6 holes, in PBEsol); by 0.01 eV on average and 0.02 at most with a finer k-mesh (6 holes, in PBEsol); by 0.04 eV on average and 0.14 at most with a cutoff of 600 eV and exact projectors (6 holes, in r²SCAN). At the top of a tall species the holes' distance moved one by 0.11 eV. No thicker slab of a metal was tested. No shift of a surface species from a free molecule was checked against measurements, and such a one also has the error of the face's vacuum level. The lines are for this coverage, and include the field of the species in the other cells. In three PBEsol tests outside metals, a quarter of the coverage moved a line by 0.14 to 0.37 eV, or 14 to 27% of the species' change to the vacuum level. A line also depends on its structure: bonds 0.02 Å shorter moved one molecule's Hf 4f by 0.22 eV.", "substrate": {"about": "Its own lines are of a hole in a supercell of 64 atoms of the bulk crystal, at the slab's calculated lattice. The scales' crystals have lattices of their own, so even a pure metal's line can differ a little from the one that sets its scale.", "binding_energy_eV": {"Mo 3d5/2": {"r²SCAN": 227.9, "RPBE": 227.9, "PBEsol": 227.9}}, "clean_face's_work_function_eV": {"r²SCAN": 4.63, "RPBE": 4.45, "PBEsol": 4.74}, "work_function_with_the_species_in_r²SCAN_eV": 4.7}, "lines": [{"line": "F 1s", "atom": "F1", "which_is": "F in CF2, bonded to C, and to Mo of the surface", "atoms_like_it_with_itself": 2, "bond_lengths_ang": {"C": [1.41], "surface Mo": [2.39]}, "height_over_the_clean_face's_outermost_heavy_atom_ang": 2.3, "binding_energy_eV": {"r²SCAN": 686.05, "RPBE": 686.01, "PBEsol": 686.1}, "shifts": [{"from": "free CF2's F bonded to C", "eV": {"r²SCAN": -4.8, "RPBE": -4.89, "PBEsol": -4.69}, "initial-state_part_in_r²SCAN_eV": -0.65, "final-state_part_in_r²SCAN_eV": -4.15}], "in_r²SCAN": {"bader_charge_without_and_with_the_hole_e": [-0.67, -0.01], "species'_gain_of_bader_electrons_with_the_hole": 0.66, "correction_for_the_hole's_images_already_included_eV": -0.01}}, {"line": "C 1s", "atom": "C2", "which_is": "C in CF2, bonded to 2 F, and to 3 Mo of the surface", "atoms_like_it_with_itself": 1, "bond_lengths_ang": {"F": [1.41, 1.41], "surface Mo": [2.06, 2.41, 2.41]}, "height_over_the_clean_face's_outermost_heavy_atom_ang": 1.6, "binding_energy_eV": {"r²SCAN": 286.61, "RPBE": 286.6, "PBEsol": 286.8}, "shifts": [{"from": "free CF2's C bonded to 2 F", "eV": {"r²SCAN": -6.96, "RPBE": -6.83, "PBEsol": -6.57}, "initial-state_part_in_r²SCAN_eV": -0.91, "final-state_part_in_r²SCAN_eV": -6.05}], "in_r²SCAN": {"bader_charge_without_and_with_the_hole_e": [0.44, -0.06], "species'_gain_of_bader_electrons_with_the_hole": 0.96, "correction_for_the_hole's_images_already_included_eV": 0.0}}, {"line": "Mo 3d5/2", "atom": "Mo3", "which_is": "surface Mo bonded to 10 Mo, and to F and C of the species", "atoms_like_it_with_itself": 2, "bond_lengths_ang": {"Mo": "2.67 to 3.15", "species F": [2.39], "species C": [2.41]}, "height_over_the_clean_face's_outermost_heavy_atom_ang": 0.0, "binding_energy_eV": {"r²SCAN": 227.84, "RPBE": 227.82, "PBEsol": 227.83}, "shifts": [{"from": "the substrate's own line", "eV": {"r²SCAN": -0.05, "RPBE": -0.08, "PBEsol": -0.07}, "initial-state_part_in_r²SCAN_eV": 0.1, "final-state_part_in_r²SCAN_eV": -0.15}], "in_r²SCAN": {"bader_charge_without_and_with_the_hole_e": [0.2, -0.23], "correction_for_the_hole's_images_already_included_eV": 0.0}}, {"line": "Mo 3d5/2", "atom": "Mo4", "which_is": "surface Mo bonded to 10 Mo, and to C of the species", "atoms_like_it_with_itself": 1, "bond_lengths_ang": {"Mo": "2.66 to 3.19", "species C": [2.06]}, "height_over_the_clean_face's_outermost_heavy_atom_ang": 0.1, "binding_energy_eV": {"r²SCAN": 227.67, "RPBE": 227.66, "PBEsol": 227.65}, "shifts": [{"from": "the substrate's own line", "eV": {"r²SCAN": -0.22, "RPBE": -0.24, "PBEsol": -0.25}, "initial-state_part_in_r²SCAN_eV": -0.17, "final-state_part_in_r²SCAN_eV": -0.05}], "in_r²SCAN": {"bader_charge_without_and_with_the_hole_e": [0.28, -0.19], "correction_for_the_hole's_images_already_included_eV": 0.0}}], "agreement_of_the_functionals": {"shifts_whose_sign_they_agree_on": 3, "shifts_whose_sign_they_disagree_on": 0, "other_shifts_within_0.1_eV_of_zero_in_one_or_more": 1, "their_mean_span": "0.16 eV, or 5% of the shifts' mean size"}, "clean_face's_top_atoms'_binding_energies_in_r²SCAN_eV": ["Mo bonded to 10 Mo, 0.0 Å deep: 227.71", "Mo bonded to 14 Mo, 2.1 Å deep: 228.03"], "structure": {"about": "In Å, with z along the outward normal. The atoms with lines are numbered, and the rest of the species and the slab's nearest atoms follow.", "cell_ang": [[10.891, 0.0, 0.0], [-3.63, 10.268, 0.0], [0.0, 0.0, 19.0]], "atoms": ["F1 0.00 0.00 0.00", "C2 -1.04 -0.60 -0.74", "Mo3 0.65 0.12 -2.29", "Mo4 -2.19 0.21 -2.25", "F -1.26 -1.78 0.00", "Mo -1.16 -2.44 -2.29", "Mo -3.02 2.73 -2.32", "Mo -4.84 0.16 -2.32", "Mo -0.30 -1.12 -4.45", "Mo 1.53 1.43 -4.46", "Mo 3.35 0.15 -2.33", "Mo -3.01 -1.13 -4.46", "Mo -1.20 1.44 -4.46", "Mo 1.58 -2.45 -2.36", "Mo -0.30 2.74 -2.35", "Mo 2.43 -1.13 -4.47", "Mo -3.92 1.44 -4.47", "Mo 2.43 2.72 -2.33", "Mo -3.94 -2.41 -2.35"]}, "run_times": ["the ground state of a slab in VASP, in PBEsol and then RPBE and then r²SCAN (67 atoms): 2,583 s on 16 vCPUs (Intel Xeon).", "a core hole of a slab in VASP, in PBEsol and then RPBE and then r²SCAN, 4 runs (67 atoms): 2,089 to 2,530 s each on 16 vCPUs (AMD EPYC, Intel Xeon)."]}